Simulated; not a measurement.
{"formula": "Ba4Mg(CN2)4F2", "space_group": "P2_1/c", "property": "Seebeck coefficient against doping and temperature", "of": {"carriers": "holes"}, "method": {"name": "Boltzmann equation at a constant relaxation time, on r²SCAN's bands with spin–orbit coupling", "program": "The DFT code and BoltzTraP2 26.3.1", "known_error": "In our only tests with gaps over 1 eV in r²SCAN, on three oxides and TiCoSb, whose gaps reach 2.2 eV, it fell short of all 14 measured coefficients, typically by a third. Our checks add no k-points between the lines that a note describes, so a value can occasionally be off by several times what they show, above all where many bands cross near an edge, as in a supercell."}, "notes": ["Each mass is that of one parabolic band with as many holes and the same conductivity or Seebeck coefficient.", "The values without an axis are for grains of all orientations side by side. In so low a symmetry the axes are the conductivity's principal ones, which are found anew at each doping and temperature.", "While one sign of carrier conducts, the coefficient depends on how the relaxation time changes with energy, and not on its length. The second set of values has scattering in proportion to the density of states, which in doped crystals missed measurements by more, nearly always falling short, and sometimes had the wrong sign.", "The highest power factor is sought among the dopings of 10¹⁷ to 10²¹ per cm³ that give the coefficient the carriers' own sign, and leave the Fermi level within 0.5 eV of the gap.", "Doping only moves the Fermi level in the static crystal's bands, which is crude at 10²¹ per cm³. Phonon drag and polarons are left out, and whether the crystal can be so doped or so heated isn't calculated.", "The remaining notes are on the crystal's structure and ground state.", "The gap in r²SCAN is typically 20 to 30% too narrow, by our tests."], "values": {"net_doping_per_cm3": [1e+18, 1e+19, 1e+20, 1e+21], "seebeck_coefficient_microvolt_per_K": {"300 K": [605, 408, 222, 82], "600 K": [702, 504, 308, 121], "900 K": [745, 547, 349, 155]}, "seebeck_coefficient_with_scattering_by_density_of_states_microvolt_per_K": {"300 K": [529, 332, 145, 20], "600 K": [628, 430, 235, 59], "900 K": [685, 487, 289, 99]}, "seebeck_coefficient_by_axis_microvolt_per_K": {"best conducting": {"300 K": [595, 398, 213, 79], "600 K": [694, 496, 301, 116], "900 K": [737, 539, 341, 146]}, "second": {"300 K": [609, 412, 224, 91], "600 K": [715, 517, 320, 130], "900 K": [756, 557, 359, 163]}, "third": {"300 K": [619, 422, 238, 75], "600 K": [700, 502, 305, 118], "900 K": [747, 549, 351, 159]}}, "conductivity_over_relaxation_time_1e18_per_ohm_m_s": {"300 K": [0.012, 0.12, 1.2, 9.1], "600 K": [0.0084, 0.084, 0.82, 6.4], "900 K": [0.0057, 0.057, 0.56, 4.6]}, "conductivity_over_relaxation_time_by_axis_1e18_per_ohm_m_s": {"best conducting": {"300 K": [0.018, 0.18, 1.7, 12], "600 K": [0.011, 0.11, 1.1, 8.3], "900 K": [0.0074, 0.074, 0.72, 5.8]}, "second": {"300 K": [0.0099, 0.099, 0.96, 8.3], "600 K": [0.0072, 0.072, 0.7, 5.9], "900 K": [0.0051, 0.051, 0.5, 4.3]}, "third": {"300 K": [0.0092, 0.092, 0.91, 7.3], "600 K": [0.0068, 0.068, 0.66, 5.1], "900 K": [0.0046, 0.046, 0.45, 3.7]}}, "fermi_level_below_the_valence_band_top_eV": {"300 K": [-0.11, -0.05, 0.01, 0.12], "600 K": [-0.3, -0.18, -0.06, 0.08], "900 K": [-0.52, -0.34, -0.16, 0.04]}, "conductivity_mass_in_electron_masses": {"300 K": [2.3, 2.3, 2.4, 3.1], "600 K": [3.3, 3.3, 3.4, 4.4], "900 K": [5.0, 5.0, 5.1, 6.2]}, "seebeck_mass_in_electron_masses": {"300 K": [2.4, 2.4, 2.5, 2.9], "600 K": [2.5, 2.5, 2.5, 2.3], "900 K": [2.3, 2.3, 2.3, 2.1]}, "highest_power_factor_over_relaxation_time_1e10_W_per_m_K2_s": {"300 K": 7.6, "600 K": 11, "900 K": 12}, "doping_at_that_power_factor_per_cm3": {"300 K": 4e+20, "600 K": 5e+20, "900 K": 6e+20}, "seebeck_coefficient_at_that_power_factor_microvolt_per_K": {"300 K": 128, "600 K": 182, "900 K": 193}, "gap_of_these_bands_eV": 4.18}, "structure": {"cell": {"a": 8.393, "b": 8.571, "c": 8.431, "beta": 109.19}, "sites": [["Ba", "4e", 0.2571, 0.1731, 0.7578], ["Ba", "4e", 0.2884, 0.6673, 0.9124], ["Mg", "2a", 0, 0, 0], ["C", "4e", 0.0068, 0.6439, 0.1446], ["C", "4e", 0.4242, 0.0552, 0.1597], ["N", "4e", 0.0014, 0.0427, 0.2555], ["N", "4e", 0.0136, 0.7481, 0.0473], ["N", "4e", 0.2821, 0.0024, 0.0897], ["N", "4e", 0.4362, 0.6122, 0.2674], ["F", "4e", 0.3707, 0.1298, 0.4981]], "relaxed_in": "r²SCAN", "starting_structure": "a calculated one from the Materials Project"}, "ground_state": {"method": "r²SCAN", "program": "dft", "energy_above_hull_meV_per_atom": 0, "magnetic_order": "none"}, "notes_on_the_results": {"notes": ["The bands have a gap of 4.18 eV, against a gap of 4.18 eV without spin–orbit coupling.", "Within 0.3 eV of their top, the valence bands have maxima at Γ (one valley), at Γ (one valley, 0.08 eV lower), at the zone-boundary point k = (0, 0.5, 0.5) (one valley, 0.18 eV lower), at the zone-boundary point k = (0.5, 0, 0) (one valley, 0.29 eV lower) and further off at other points. Here k is in the reciprocal axes of the conventional cell. Valleys with a barrier of under 15 meV between them count as one. Where two bands cross, the interpolation can make the crossing look like a valley.", "The sums count the calculated bands' states within 1.2 eV of the band edges, with BoltzTraP2's limit on the Fermi function's argument (fd._FD_XMAX) set to 60. For the second set, our script finds the mean squared velocity at each energy in bins of 0.005 meV, on up to eight randomly shifted k-meshes.", "BoltzTraP2 interpolated the bands from 294 k-points that symmetry leaves distinct, and misses further points near the edges by about 1 meV. The crystal's lattice planes lie up to 8.6 Å apart, so each k-point near a band edge was put on a line of 12 across the zone, at right angles to those planes. As a check, the sums were repeated with lines of half as many, and with a Fourier series that is smoother from one line to the next, each time with other random shifts. That changes the given tables of Seebeck coefficients and conductivities by 3% or less, with a coefficient's size taken as at least 86 μV/K and at most 500."]}, "run_times": {"this_property": ["r²SCAN+SOC single point with band energies, 2 runs (38 atoms, 3×3×3 k-mesh): 44 s (bands at 26 k-points) and 2.7 min (bands at 101 k-points) on 16 vCPUs (AMD EPYC).", "r²SCAN+SOC single point with band energies, 2 runs (38 atoms, 3×3×3 k-mesh): 3.4 min (bands at 102 k-points) and 5.0 min (bands at 103 k-points) on 16 vCPUs (Intel Xeon).", "BoltzTraP2, band interpolation and Boltzmann transport, 3 runs (38 atoms, 24 bands): from 19 s to 21 s (both of those: 294 irreducible k-points) on 4 vCPUs (Intel Xeon), summing to 60 s.", "BoltzTraP2, band interpolation and search for valleys (38 atoms, 24 bands, 95 irreducible k-points): 2 s on 4 vCPUs (AMD EPYC).", "Together these used 3.2 vCPU-hours."]}}